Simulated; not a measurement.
{"stack_from_the_bottom_up": "Cu(111) | Ir2Si-terminated IrSi(101)", "subject": "The electrical resistance and the adhesion of a clean, sharp join of two conductors, as at the floor of a via in a chip's wiring.", "series": ["Sharp joins with Cu(111) (what changes is the other conductor, and with it the match of the lattices)", "Sharp joins with Ir2Si-terminated IrSi(101) (what changes is the other conductor, and with it the match of the lattices)"], "method": {"structure": "Plane-wave PAW r²SCAN in our DFT code, at 0 K, with a smooth cutoff centred on 570 eV and no spin–orbit coupling. The slab has 98 atoms and 55 Å², with vacuum beyond it and a dipole correction. Its crystals share one plane lattice, at which each bulk was relaxed along the normal. Each lead's outer planes keep that bulk's spacing, and the upper ones move as one block. The rest was relaxed with 16 k-points in the plane and 0.2 eV of Gaussian smearing, without spin.", "search": "The learned potentials PET-MAD-XS and PET-MAD proposed forms, in 360 relaxations and short anneals. Those varied each crystal's translation and twin, and the number of each lead's atoms at its face (by whole formula units), which come from or go to its bulk. 2 of 2 independent searches ended within 0.01 J/m² of PET-MAD's lowest. r²SCAN relaxed 5 forms, and the lowest that kept both leads' crystals whole is given, whose start PET-MAD had put 0.01 J/m² over its own. The faces, their terminations and orientation, and the repeat were chosen, and not searched. The interfaces were kept sharp, so mixing and reaction weren't tried.", "resistance": "Landauer transmission at zero bias between two semi-infinite perfect crystals, from plane-wave PAW DFT in our DFT code, in r²SCAN, PBEsol, LAK (the meta-GGA of Lebeda, Aschebrock and Kümmel) and PBEsol+SOC (with spin–orbit coupling), all on one structure. The junction's potential comes from a slab of 186 atoms, with about 15 Å or more of each crystal, k-points that span 38 Å or more, a Gaussian smearing of 0.1 eV and no search for lower electronic states. Each crystal's potential comes from a bulk run of its own. The plane waves fade out smoothly around 570 eV in r²SCAN, 360 eV in PBEsol, 570 eV in LAK and 360 eV in PBEsol+SOC. The conductance per area, G, is averaged over the electrons' energies at 300 K, with the atoms at rest, and is summed over 98 inequivalent k-points in r²SCAN, on a fixed mesh of 16×12. With G₁ and G₂ the perfect crystals' ballistic conductances, the specific resistance is 1/G − (1/G₁ + 1/G₂)/2, a formula that takes the arriving electrons' directions to be randomised. 1 fΩ m² is 10⁻¹⁵ Ω m².", "adhesion": "The work of adhesion parts two materials. A bare lead is left with a perfect, pure face, for which any atoms come from or go to its bulk. Each half keeps the stack's plane lattice, and was shaken and relaxed by r²SCAN, with no search for reconstructions. The energies are single points with 30 k-points and 0.15 eV of smearing, extrapolated to none, each with a search for lower electronic states, which tries other magnetic orders in r²SCAN only. PBEsol and RPBE use r²SCAN's structures, scaled evenly to their own mean volume of the two leads."}, "checks_and_errors": {"resistance": "This method missed its lab check. On sharp joins of 27 pairs of elemental metals, the main method differed from the resistances measured in cold, mostly sputtered multilayers by a factor of 1.8 on average, with 16 too high, and several off by over threefold. A magnet counted by a quarter of the sum of its two spins' resistances. Without the 4 pairs that mix most in those samples the mean factor was 1.6. Where two pairs' measurements differ by over 75%, it ordered them rightly 83% of the time. Through a layer of h-BN it was many orders of magnitude under the one measurement, whose transferred sheet may not have been in clean contact. We found no usable measurement for a conducting liner, a residue or a compound's join. As a second code, SIESTA with TBtrans repeated 88 of our smaller junctions in PBEsol, on the same structures and by the same formula. Of those, 53 had a liner or residue, and 81 were drawn at random. It gave no result on 2 more. It hadn't finished 2 more. Our DFT code's whole resistance differed from SIESTA's by a median 1.9%, and by at most 17%.", "adhesion": "Works of adhesion missed our lab check, on 12 similar pairs, nearly all with Cu. Clean cells at 0 K differed from the measurements, most of which were made hot, by 99% of their size on average (10 too high).", "our_tests_of_these_stacks": "In 12 stacks, longer leads with refined k-points moved the resistance by under 4%, but by 9% through graphene. In eight, denser k-points moved the work by under 1%. Relaxing 4 Å more of each lead moved the work by up to 3%, and the resistance by up to 4% in six joins and by 5, 9 and 21% through three crystalline films. In 12 joins drawn at random, a search of twice the effort from another seed found a form over 0.01 J/m² lower once, by 0.02 J/m². Another orientation can change both values far more. ", "limits": "A real join is often rough, mixed or contaminated. A small repeat has no widely spaced misfit dislocations, and fixes the crystals' orientation and strain."}, "layers_in_r²SCAN": {"lower Cu": {"crystal": "fcc", "surface_cells": 10, "principal_strains_in_the_plane_percent": [1.3, -2.1], "strain_along_the_normal_percent": 0.3}, "upper IrSi": {"crystal": "MnP type", "axes_of_its_indices_A": [5.5, 3.3, 6.3], "surface_cells": 2, "principal_strains_in_the_plane_percent": [2.2, -1.3], "strain_along_the_normal_percent": -0.4, "least_angle_between_its_closest_rows_and_those_of_the_crystal_below_deg": 7}, "atoms_added_to_the_lower_and_the_upper_lead's_perfect_face": [0, 0]}, "resistance": {"by_method": {"r²SCAN": {"specific_resistance_fOhm_m2": 3.62, "conductance_per_fOhm_m2": 0.1772, "perfect_crystal's_ballistic_conductance_per_fOhm_m2": {"lower Cu": 1.12, "upper IrSi": 0.317}, "percent_of_channels_reflected": {"lower Cu": 84.1, "upper IrSi": 44.0}, "percent_that_must_reflect_for_want_of_a_channel_at_the_same_wavevector_of_this_cell": {"lower Cu": 72.0, "upper IrSi": 0.0}, "change_in_the_resistance_on_every_other_k_point_percent": 0.5}, "PBEsol": {"specific_resistance_fOhm_m2": 3.4, "conductance_per_fOhm_m2": 0.1866, "perfect_crystal's_ballistic_conductance_per_fOhm_m2": {"lower Cu": 1.12, "upper IrSi": 0.331}, "percent_of_channels_reflected": {"lower Cu": 83.3, "upper IrSi": 43.6}, "percent_that_must_reflect_for_want_of_a_channel_at_the_same_wavevector_of_this_cell": {"lower Cu": 70.0, "upper IrSi": 0.0}, "change_in_the_resistance_on_every_other_k_point_percent": 0.5}, "LAK": {"specific_resistance_fOhm_m2": 3.9, "conductance_per_fOhm_m2": 0.1651, "perfect_crystal's_ballistic_conductance_per_fOhm_m2": {"lower Cu": 1.12, "upper IrSi": 0.292}, "percent_of_channels_reflected": {"lower Cu": 85.2, "upper IrSi": 43.6}, "percent_that_must_reflect_for_want_of_a_channel_at_the_same_wavevector_of_this_cell": {"lower Cu": 74.0, "upper IrSi": 0.0}, "change_in_the_resistance_on_every_other_k_point_percent": 2.4}, "PBEsol+SOC": {"specific_resistance_fOhm_m2": 3.35, "conductance_per_fOhm_m2": 0.1818, "perfect_crystal's_ballistic_conductance_per_fOhm_m2": {"lower Cu": 1.12, "upper IrSi": 0.294}, "percent_of_channels_reflected": {"lower Cu": 83.7, "upper IrSi": 38.2}, "percent_that_must_reflect_for_want_of_a_channel_at_the_same_wavevector_of_this_cell": {"lower Cu": 74.0, "upper IrSi": 0.0}, "change_in_the_resistance_on_every_other_k_point_percent": 4.3}}, "range_across_methods_as_percent_of_their_mean": 15.3, "what_it_adds_to_a_via_of_10_by_10_nm_in_r²SCAN_ohm": 36.2, "specific_resistance_if_the_join_scattered_every_electron_at_random_from_r²SCAN's_leads_fOhm_m2": 2.03}, "adhesion": {"lower Cu | upper IrSi": {"work_of_adhesion_J_m2": {"r²SCAN": 2.92, "PBEsol": 3.12, "RPBE": 2.15}, "work_functions_of_the_parted_faces_in_r²SCAN_eV": {"lower half": 4.87, "upper half": 4.68}}}, "bonds_and_charges_in_r²SCAN": {"lower Cu | upper IrSi": {"spacing_of_the_two_first_layers_A": 2.14, "their_ranges_of_heights_A": [0.55, 0.25], "pairs_of_the_two_materials": {"Cu-Si": {"shortest_A": 2.44, "within_2.92_A": {"per_nm2": 10.9, "mean_A": 2.58}}, "Cu-Ir": {"shortest_A": 2.44, "within_3.28_A": {"per_nm2": 25.5, "mean_A": 2.66}}}, "atoms_at_the_interface": {"lower Cu": {"Cu": {"atoms": 10, "mean_bader_charge_e": 0.05}}, "upper IrSi": {"Ir": {"atoms": 4, "mean_bader_charge_e": -1.43}, "Si": {"atoms": 2, "mean_bader_charge_e": 1.17}}}}, "the leads' deeper relaxed planes": {"lower Cu": {"Cu": {"atoms": 20, "mean_bader_charge_e": 0.0}}, "upper IrSi": {"Si": {"atoms": 8, "mean_bader_charge_e": 1.38}, "Ir": {"atoms": 8, "mean_bader_charge_e": -1.31}}}, "net_bader_charge_e_per_nm2": {"lower Cu": 1.0, "upper IrSi": -1.0}}, "structure": {"about": "The relaxed slab. Its first 20 atoms and its next 24 are perfect crystal, which the lower and the upper lead continue.", "cell_A": [[6.5984, 0.0, 0.0], [-3.0603, 8.3222, 0.0], [0.0, 0.0, 35.0]], "atoms_A": [["Cu", 4.561, 5.387, 8.57], ["Cu", -1.636, 7.884, 8.57], ["Cu", 1.826, 2.058, 8.57], ["Cu", 2.228, 4.555, 8.57], ["Cu", 2.63, 7.052, 8.57], ["Cu", 6.091, 1.226, 8.57], ["Cu", -0.105, 3.723, 8.57], ["Cu", 0.296, 6.219, 8.57], ["Cu", 3.758, 0.394, 8.57], ["Cu", 4.16, 2.89, 8.57], ["Cu", 4.052, 6.734, 6.5], ["Cu", 0.915, 0.908, 6.5], ["Cu", 1.317, 3.405, 6.5], ["Cu", 1.719, 5.902, 6.5], ["Cu", 5.18, 0.076, 6.5], ["Cu", 5.582, 2.573, 6.5], ["Cu", -0.615, 5.069, 6.5], ["Cu", -0.213, 7.566, 6.5], ["Cu", 3.249, 1.741, 6.5], ["Cu", 3.65, 4.237, 6.5], ["Si", 2.844, 5.166, 22.685], ["Si", -0.455, 5.166, 22.685], ["Si", 5.983, 0.397, 23.224], ["Si", 2.683, 0.397, 23.224], ["Ir", 1.253, 6.984, 23.424], ["Ir", -2.046, 6.984, 23.424], ["Ir", -0.529, 2.829, 23.431], ["Ir", 2.77, 2.829, 23.431], ["Ir", 4.378, 0.913, 25.12], ["Ir", 1.079, 0.913, 25.12], ["Ir", -0.464, 5.08, 25.127], ["Ir", 2.835, 5.08, 25.127], ["Si", 4.465, 3.345, 25.327], ["Si", 1.166, 3.345, 25.327], ["Si", -2.055, 6.898, 25.867], ["Si", 1.244, 6.898, 25.867], ["Si", 6.025, 0.508, 26.82], ["Si", 2.726, 0.508, 26.82], ["Si", -0.495, 4.062, 27.36], ["Si", 2.805, 4.062, 27.36], ["Ir", 4.435, 2.327, 27.56], ["Ir", 1.135, 2.327, 27.56], ["Ir", -0.408, 6.494, 27.567], ["Ir", 2.891, 6.494, 27.567], ["Cu", 6.092, 1.346, 14.818], ["Cu", 4.172, 3.042, 14.668], ["Cu", 0.348, 6.33, 14.63], ["Cu", 3.748, 0.475, 14.812], ["Cu", 1.887, 2.161, 14.61], ["Cu", 4.55, 5.53, 14.775], ["Cu", -1.659, 8.019, 15.157], ["Cu", -0.132, 3.828, 15.142], ["Cu", 2.215, 4.648, 14.799], ["Cu", 2.625, 7.229, 14.656], ["Cu", -0.986, 2.705, 12.715], ["Cu", -0.618, 5.157, 12.728], ["Cu", -0.226, 7.71, 12.727], ["Cu", 3.27, 1.865, 12.648], ["Cu", 3.642, 4.37, 12.675], ["Cu", -2.522, 6.864, 12.71], ["Cu", 0.908, 0.991, 12.73], ["Cu", 1.308, 3.555, 12.707], ["Cu", 1.739, 6.027, 12.651], ["Cu", 5.17, 0.222, 12.674], ["Cu", 5.075, 4.04, 10.63], ["Cu", -1.124, 6.535, 10.647], ["Cu", 2.333, 0.713, 10.634], ["Cu", 2.733, 3.215, 10.619], ["Cu", 3.146, 5.714, 10.612], ["Cu", 3.541, 8.199, 10.631], ["Cu", 0.41, 2.371, 10.648], ["Cu", 0.803, 4.88, 10.629], ["Cu", 1.199, 7.378, 10.625], ["Cu", 4.678, 1.556, 10.614], ["Ir", 1.053, 1.906, 16.893], ["Ir", 4.379, 1.837, 16.869], ["Ir", 2.927, 6.045, 16.881], ["Ir", -0.583, 6.05, 16.904], ["Si", 1.176, 4.402, 17.118], ["Si", 4.461, 4.228, 17.024], ["Si", 1.227, 7.819, 17.568], ["Si", -2.054, 7.922, 17.6], ["Si", 2.72, 1.488, 18.528], ["Si", 6.013, 1.515, 18.544], ["Si", 2.816, 5.065, 19.116], ["Si", -0.512, 5.029, 19.117], ["Ir", 1.155, 3.34, 19.31], ["Ir", 4.404, 3.304, 19.31], ["Ir", 2.893, 7.488, 19.299], ["Ir", -0.425, 7.472, 19.312], ["Ir", 1.201, 5.575, 21.0], ["Ir", 4.492, 5.567, 20.998], ["Ir", 6.018, 1.416, 20.987], ["Ir", 2.702, 1.409, 20.988], ["Si", 1.279, 8.011, 21.184], ["Si", -2.019, 8.005, 21.198], ["Si", 4.42, 3.226, 21.744], ["Si", 1.125, 3.236, 21.744]]}, "run_times": ["r²SCAN relaxation of a bulk crystal, in our DFT code, 2 runs (1 to 8 atoms): 6 to 45 s each on 8 vCPUs (AMD EPYC).", "r²SCAN relaxation of the bulk crystals on their common plane lattice, in our DFT code (8 atoms): 68 s on 16 vCPUs (AMD EPYC).", "search for the stack's forms with the learned potentials PET-MAD-XS and PET-MAD, 2 runs (98 atoms): 425 to 431 s each on 16 vCPUs (AMD EPYC).", "r²SCAN relaxation of the stack, in our DFT code, 5 runs (96 to 98 atoms): 259 to 1,500 s each on 16 vCPUs (AMD EPYC).", "r²SCAN single point of a strained bulk crystal, in our DFT code (1 atoms): 53 s on 16 vCPUs (AMD EPYC).", "r²SCAN single point, in our DFT code, in which at least one calculation stopped for want of memory: 2,197 s on 16 vCPUs (Intel Xeon).", "r²SCAN single point, in our DFT code (98 atoms): 2,773 s on 32 vCPUs (Intel Xeon).", "r²SCAN relaxation of one of the parted halves, in our DFT code, 2 runs (48 to 50 atoms): 105 to 185 s each on 16 vCPUs (Intel Xeon 6975P-C, Intel Xeon Platinum 8488C).", "r²SCAN single point, in our DFT code, 2 runs (48 to 50 atoms): 816 to 1,197 s each on 16 vCPUs (AMD EPYC, Intel Xeon).", "PBEsol relaxation of a bulk crystal, in our DFT code (1 atoms): 5 s on 8 vCPUs (AMD EPYC).", "PBEsol relaxation of a bulk crystal, in our DFT code (8 atoms): 86 s on 16 vCPUs (Intel Xeon).", "PBEsol single point, in our DFT code, 2 runs (48 to 50 atoms): 337 to 615 s each on 16 vCPUs (Intel Xeon, Intel Xeon 6975P-C).", "RPBE relaxation of a bulk crystal, in our DFT code (1 atoms): 5 s on 8 vCPUs (AMD EPYC).", "RPBE relaxation of a bulk crystal, in our DFT code (8 atoms): 26 s on 16 vCPUs (AMD EPYC).", "RPBE single point, in our DFT code, 2 runs (48 to 50 atoms): 228 to 480 s each on 16 vCPUs (AMD EPYC, Intel Xeon 6975P-C).", "PBEsol single point, in our DFT code, in which at least one calculation stopped for want of memory: 187 s on 16 vCPUs (AMD EPYC 9R45).", "PBEsol single point, in our DFT code (98 atoms): 471 s on 32 vCPUs (AMD EPYC).", "RPBE single point, in our DFT code, in which at least one calculation stopped for want of memory: 448 s on 16 vCPUs (AMD EPYC 9755).", "RPBE single point, in our DFT code (98 atoms): 496 s on 32 vCPUs (AMD EPYC).", "r²SCAN transmission in our DFT code (186 atoms): 1,291 s on 32 vCPUs (AMD EPYC).", "PBEsol transmission in our DFT code (186 atoms): 1,740 s on 32 vCPUs (AMD EPYC).", "LAK transmission in our DFT code (186 atoms): 3,641 s on 32 vCPUs (Intel Xeon).", "PBEsol+SOC transmission in our DFT code (186 atoms): 354 s on one H100."]}